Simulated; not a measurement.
{"formula": "Ca3CuAu", "space_group": "C2/m", "property": "electric field gradients and quadrupole couplings", "method": {"name": "r²SCAN", "program": "dft", "known_error": "These runs use's own PAW data, which differ from the ground state's."}, "notes": ["The gradients are for atoms at rest. Vzz is the tensor's principal value of largest size. A coupling is the size of eQVzz/h, for the isotope's tabulated quadrupole moment Q (Stone, IAEA, INDC(NDS)-0833, 2021). A site's number counts its element's sites in the structure's order.", "Spin–orbit coupling is left out, which can move the gradients at and beside Au. In our tests it moved some heavy elements' by next to nothing, and Bi's in Bi₂Se₃ by over half."], "caution": "Some of these results are doubtful; see the notes after them.", "values": {"sites": {"Ca1": {"Vzz_1e21_V_per_m2": -0.89, "asymmetry": 0.27, "isotope": "43Ca", "quadrupole_coupling_size_MHz": 0.881, "highest_NQR_line_MHz": 0.187}, "Ca2": {"Vzz_1e21_V_per_m2": 0.84, "asymmetry": 0.47, "isotope": "43Ca", "quadrupole_coupling_size_MHz": 0.826, "highest_NQR_line_MHz": 0.173}, "Ca3": {"Vzz_1e21_V_per_m2": -1.24, "asymmetry": 0.98, "isotope": "43Ca", "quadrupole_coupling_size_MHz": 1.22, "highest_NQR_line_MHz": 0.235}, "Cu": {"Vzz_1e21_V_per_m2": 3.88, "asymmetry": 0.45, "isotope": "63Cu", "quadrupole_coupling_size_MHz": 20.6, "highest_NQR_line_MHz": 10.7}, "Au": {"Vzz_1e21_V_per_m2": -14.0, "asymmetry": 0.2, "Vzz_axis": "along a", "isotope": "197Au", "quadrupole_coupling_size_MHz": 185, "highest_NQR_line_MHz": 93.2}}}, "structure": {"cell": {"a": 15.885, "b": 4.118, "c": 8.386, "beta": 90.14}, "sites": [["Ca", "4i", 0.0523, 0, 0.182], ["Ca", "4i", 0.2396, 0, 0.8183], ["Ca", "4i", 0.3948, 0, 0.4322], ["Cu", "4i", 0.217, 0, 0.4479], ["Au", "4i", 0.4006, 0, 0.0708]], "relaxed_in": "r²SCAN", "starting_structure": "a calculated one from the Alexandria database"}, "ground_state": {"method": "r²SCAN", "program": "dft", "energy_above_hull_meV_per_atom": 52, "magnetic_order": "none"}, "notes_on_the_results": {"notes": ["By Löwdin's projections in the DFT code, Au's d orbitals hold 9.70 electrons, and dxy + dx²−y² − (dxz + dyz)/2 − dz² is 0.00, with z along the axis of Vzz. These counts move charge from anions to cations, so they compare only between sites with like neighbours, and to about 0.03 electron. A positive imbalance makes Vzz more positive, but uneven p orbitals, which aren't counted, often outweigh it.", "The gradient at Au is less sure than the known error says. Those of linear gold(I) were 11 to 38% too small, and those of square-planar gold(III) up to 1.9 mm/s off, most of all where the measured one is near zero.", "At Ca1, Ca2, Ca3 and Cu, a coarser mesh of k-points may change the gradient by up to a quarter, or by 0.04 × 10²¹ V/m² where it is small.", "Where the asymmetry is near 1, Vzz's sign and axis say little."]}, "run_times": {"this_property": ["r²SCAN single point with electric field gradients (10 atoms, 1,470 k-points): 87 s on 16 vCPUs (Intel Xeon).", "r²SCAN single point with electric field gradients on a coarser k-mesh as a check (10 atoms, 768 k-points): 1.9 min on 4 vCPUs (Intel Xeon).", "r²SCAN single point (10 atoms, 384 k-points): 35 s on 16 vCPUs (Intel Xeon).", "Together these used 40 vCPU-minutes."]}}